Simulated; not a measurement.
{"material": "amorphous SiO₂/largely crystalline HfO₂ with an oxide layer of 50% Dy and 50% La", "family": "dipole layers between amorphous silica and largely crystalline hafnia", "design": {"dopant": "La", "codopant": "Dy", "share": 50}, "added_cations_1e14_per_cm2": {"Dy": 3.63, "La": 3.63}, "method": "Learned potentials made this structure. NEP89 quenched the two films, and PET-MAD relaxed them, and then, with every mass set to 25 u, melted the middle of the stack at 5000 K, held it at 3200 K for 4.5 ps, cooled it to 1400 K in 9 ps and then to 100 K, and relaxed it. r²SCAN in our DFT code at 500 eV (PAW, Γ point, dipole correction) then relaxed it for up to 12 steps, towards 0.12 eV/Å. Atoms tagged 0 stayed where the potentials put them, and those tagged 2 moved as one body. The undoped stacks' and crystalline oxides' values were calculated beforehand in our DFT code, with the same PAW files. A threshold shift is the vacuum step of a blank, which is the same stack with a layer of HfO₂, less this stack's. The learned potential is poor for open 4f shells, so it melted Y in place of Dy, and only the DFT relaxation tells the two apart. There Dy is trivalent, with its 4f electrons held in the core, so their levels are left out of the gap.", "check_against_measurements": "This method missed its check: for six elements, differences between mean shifts were 0.32 V off, where 0.25 was allowed and predicting no change gives 0.44. That supports a large change's direction, and not its size. The other quantities are unchecked. Measured with Dy alone, in other stacks: about −0.25 V from a 1 nm cap, of which an unknown share reached the interface (Van Elshocht et al., Journal of Vacuum Science and Technology B 27, 209, 2009).", "limits": "There is no silicon channel, gate metal or fixed charge, and the layer was put at the interface by hand. The potentials have no explicit long-range electrostatics. PET-MAD's energies favour large dipoles more than r²SCAN's do, so it probably exaggerates differences between layers. The slab's free faces can set its gap. The melt's height is fixed by an assumed volume for each oxide, which the added thickness mostly repeats.", "note": "This is one small glass. Its step scatters from glass to glass by 0.6 to 1.2 V, depending on the layer, so only the mean of many is a prediction. A state's shares are as our DFT code divides it among the atoms, and another division would give other shares.", "caution": "Some of these results are doubtful; see the notes after them.", "zero_of_the_shifts": "The blank only adds HfO₂ to HfO₂, which should shift nothing, yet its vacuum step lies 0.26 ± 0.05 V from that of the stack with no layer, for an unknown cause. So the zero of these shifts is unsure by about that much, and those from the blank were mostly more negative than the measured ones.", "threshold_shift_of_all_cells_V": {"mean": -0.479, "standard_error": 0.073, "cells": 128, "mean_from_the_stack_with_no_layer": -0.215}, "r2SCAN": {"vacuum_step_hafnia_less_silica_eV": -0.849, "slab_gap_eV": 4.573, "highest_filled_state_shares": {"Si": 0.0, "O": 0.95, "Hf": 0.05, "La": 0.0, "Dy": 0.0}, "lowest_empty_state_shares": {"Si": 0.01, "O": 0.43, "Hf": 0.54, "La": 0.01, "Dy": 0.01}, "threshold_shift_V": -0.695, "largest_force_left_eV_per_angstrom": 0.094, "dopants": {"Dy": {"effective_coordination_number": 5.35, "oxygen_bond_angstrom": 2.27, "share_of_its_oxygens_on_Si": 0.58, "share_of_its_oxygens_on_Hf": 0.58}, "La": {"effective_coordination_number": 4.8, "oxygen_bond_angstrom": 2.38, "share_of_its_oxygens_on_Si": 0.26, "share_of_its_oxygens_on_Hf": 0.74}}, "Si_O_Si_bridges": 42, "oxygens_on_one_Si": 13, "O_O_bonds": 0}, "structure_from_the_learned_potentials": {"cell_angstrom": [10.5, 10.5, 29.0], "elements": "Si O Si Si Si O O O O Si O O Si O O O O O Si O O Si O O Si Si O Si O Si O O O O Si O O Si O Si O O O Si Si O Si Si Si O Si O O O Si O O O O O O O O Si O O O O O Si O O Hf O Hf O O O O O O Hf O O O Hf Hf O Hf O O Hf Hf Hf O O Hf O Hf O O Hf Hf Hf O Hf O O O Hf O O Hf Hf Hf O O O O O O Hf O O Hf O O O O O O O O O O Hf O O Hf Hf O O O O O La La O Dy Dy O O O O Dy O La La O O Dy O O O", "tags": "00001001110001000001110011011001110110111000011011000011100110111100100022121212221221212222211121112112212222112212212112211122222111111211111111111111111111111111", "positions_angstrom": [[8.664, 9.329, 6.068], [10.185, 8.838, 6.008], [7.684, 6.596, 5.922], [7.259, 2.282, 8.347], [8.773, 7.162, 15.76], [2.057, 10.131, 5.99], [5.978, 1.662, 7.554], [0.435, 7.731, 10.315], [5.252, 4.519, 12.683], [2.8, 2.39, 8.914], [9.453, 3.037, 5.075], [3.985, 9.291, 7.465], [4.941, 5.082, 6.095], [10.266, 0.758, 10.644], [10.035, 4.465, 7.324], [1.264, 8.725, 8.053], [8.048, 9.364, 7.588], [1.68, 3.224, 8.121], [7.469, 8.053, 8.388], [6.964, 9.19, 13.538], [3.17, 7.704, 9.381], [1.357, 0.692, 10.987], [6.226, 5.941, 5.578], [8.746, 0.332, 5.458], [5.258, 4.432, 9.058], [5.271, 5.903, 11.848], [8.416, 2.32, 7.232], [8.938, 1.693, 10.9], [4.104, 3.29, 9.266], [5.539, 1.998, 6.008], [4.389, 0.881, 5.738], [0.898, 4.426, 12.43], [8.966, 8.164, 12.192], [7.889, 1.556, 9.677], [3.386, 0.126, 6.779], [2.167, 1.913, 10.329], [0.738, 4.924, 9.787], [2.026, 5.938, 5.942], [4.911, 0.912, 12.774], [7.604, 7.787, 13.049], [6.717, 3.713, 8.911], [6.88, 1.986, 5.085], [7.811, 8.13, 5.32], [4.512, 8.522, 8.766], [0.859, 4.606, 8.238], [9.583, 3.232, 11.058], [1.572, 0.26, 14.098], [1.22, 8.806, 6.432], [10.434, 4.642, 11.141], [5.324, 5.508, 10.259], [9.922, 4.499, 5.695], [8.8, 5.603, 5.299], [1.813, 5.718, 7.543], [5.887, 7.891, 8.247], [9.409, 7.436, 10.815], [3.902, 6.621, 12.35], [9.882, 8.452, 15.175], [4.932, 5.23, 7.698], [3.539, 5.602, 5.476], [1.966, 9.766, 10.514], [8.372, 1.466, 12.39], [0.9, 5.006, 5.178], [4.956, 9.406, 10.05], [1.71, 8.429, 9.56], [8.244, 7.92, 9.793], [7.934, 5.902, 16.562], [4.967, 3.49, 5.784], [1.839, 7.519, 5.689], [6.484, 6.999, 12.13], [8.409, 1.913, 5.661], [7.998, 6.759, 7.536], [3.024, 1.074, 8.022], [6.167, 5.182, 22.4], [7.278, 3.432, 22.109], [4.915, 10.301, 19.752], [10.0, 10.43, 21.912], [2.521, 2.873, 17.413], [7.609, 1.683, 23.923], [8.366, 3.555, 14.38], [4.8, 1.68, 23.875], [9.999, 3.425, 21.907], [3.502, 10.43, 23.498], [2.325, 8.747, 16.599], [2.03, 10.429, 22.106], [7.28, 10.434, 22.11], [7.063, 1.669, 17.604], [0.915, 1.679, 22.388], [0.796, 8.84, 20.28], [0.917, 8.68, 22.391], [2.358, 8.681, 23.921], [2.358, 1.682, 23.914], [8.755, 3.43, 23.496], [0.917, 5.178, 22.389], [9.878, 3.407, 19.77], [8.835, 9.004, 19.565], [7.953, 8.45, 16.557], [6.168, 8.684, 22.398], [4.067, 3.427, 14.879], [10.18, 7.112, 19.764], [8.247, 4.364, 19.873], [4.751, 10.432, 21.915], [2.035, 9.177, 18.504], [9.099, 4.282, 16.072], [8.754, 10.432, 23.498], [7.611, 5.181, 23.925], [7.254, 8.426, 18.49], [10.052, 1.681, 23.868], [4.801, 5.181, 23.874], [2.029, 6.93, 22.107], [6.164, 1.683, 22.398], [8.698, 1.21, 16.484], [0.489, 5.204, 20.168], [3.503, 6.929, 23.499], [3.5, 3.43, 23.498], [4.038, 2.084, 16.255], [9.998, 6.929, 21.908], [4.801, 8.679, 23.871], [0.037, 0.643, 14.575], [2.358, 5.18, 23.92], [1.933, 9.2, 13.866], [0.677, 1.778, 20.299], [8.757, 6.93, 23.499], [7.611, 8.686, 23.925], [0.52, 0.009, 18.13], [7.134, 5.205, 18.52], [3.33, 5.423, 19.034], [4.75, 6.93, 21.914], [10.053, 5.178, 23.864], [4.75, 3.43, 21.916], [2.03, 3.432, 22.103], [10.053, 8.675, 23.867], [7.616, 3.6, 17.332], [3.359, 0.383, 18.67], [6.052, 8.579, 20.263], [5.205, 2.73, 17.826], [1.312, 7.836, 15.256], [8.419, 6.712, 18.918], [7.279, 6.933, 22.115], [9.914, 0.167, 19.798], [4.581, 6.772, 19.776], [10.326, 3.681, 17.785], [8.047, 6.876, 14.291], [6.353, 10.273, 18.246], [5.802, 5.143, 20.182], [8.683, 1.628, 19.225], [4.696, 9.37, 12.252], [6.168, 2.505, 13.564], [0.402, 3.452, 15.296], [10.102, 2.712, 13.457], [0.635, 1.726, 16.71], [0.944, 7.277, 18.248], [2.353, 6.145, 15.094], [10.199, 6.185, 15.882], [2.456, 0.993, 15.256], [8.468, 10.129, 15.051], [5.851, 6.905, 18.211], [1.747, 5.158, 17.324], [3.918, 3.14, 19.652], [1.573, 0.98, 12.598], [9.355, 5.848, 11.194], [3.042, 4.876, 13.507], [3.558, 8.511, 19.641], [5.676, 1.588, 20.265], [5.98, 1.359, 15.79]]}, "structure_after_r2SCAN": {"cell_angstrom": [10.5, 10.5, 29.0], "elements": "Si O Si Si Si O O O O Si O O Si O O O O O Si O O Si O O Si Si O Si O Si O O O O Si O O Si O Si O O O Si Si O Si Si Si O Si O O O Si O O O O O O O O Si O O O O O Si O O Hf O Hf O O O O O O Hf O O O Hf Hf O Hf O O Hf Hf Hf O O Hf O Hf O O Hf Hf Hf O Hf O O O Hf O O Hf Hf Hf O O O O O O Hf O O Hf O O O O O O O O O O Hf O O Hf Hf O O O O O La La O Dy Dy O O O O Dy O La La O O Dy O O O", "tags": "00001001110001000001110011011001110110111000011011000011100110111100100022121212221221212222211121112112212222112212212112211122222111111211111111111111111111111111", "positions_angstrom": [[8.664, 9.329, 6.068], [10.185, 8.838, 6.008], [7.684, 6.596, 5.922], [7.259, 2.282, 8.347], [8.445, 7.058, 15.685], [2.057, 10.131, 5.99], [5.978, 1.662, 7.554], [0.414, 7.71, 10.326], [5.103, 4.5, 12.647], [2.784, 2.376, 8.922], [9.453, 3.037, 5.075], [3.985, 9.291, 7.465], [4.941, 5.082, 6.095], [10.214, 0.733, 10.54], [10.035, 4.465, 7.324], [1.264, 8.725, 8.053], [8.048, 9.364, 7.588], [1.68, 3.224, 8.121], [7.469, 8.053, 8.388], [6.81, 9.142, 13.416], [3.163, 7.712, 9.392], [1.282, 0.682, 10.96], [6.226, 5.941, 5.578], [8.746, 0.332, 5.458], [5.239, 4.406, 9.044], [5.13, 5.876, 11.804], [8.416, 2.32, 7.232], [8.861, 1.615, 10.852], [4.098, 3.256, 9.263], [5.539, 1.998, 6.008], [4.389, 0.881, 5.738], [0.748, 4.331, 12.395], [8.882, 8.083, 12.197], [7.82, 1.472, 9.632], [3.386, 0.126, 6.779], [2.127, 1.899, 10.329], [0.695, 4.893, 9.787], [2.026, 5.938, 5.942], [4.698, 0.874, 12.688], [7.45, 7.73, 12.953], [6.715, 3.71, 8.914], [6.88, 1.986, 5.085], [7.811, 8.13, 5.32], [4.512, 8.522, 8.766], [0.859, 4.606, 8.238], [9.451, 3.183, 10.976], [1.306, 0.167, 14.04], [1.22, 8.806, 6.432], [10.319, 4.574, 11.091], [5.238, 5.482, 10.228], [9.922, 4.499, 5.695], [8.8, 5.603, 5.299], [1.813, 5.718, 7.543], [5.887, 7.891, 8.247], [9.377, 7.406, 10.809], [3.747, 6.586, 12.268], [9.577, 8.344, 15.134], [4.932, 5.23, 7.698], [3.539, 5.602, 5.476], [1.93, 9.761, 10.516], [8.29, 1.352, 12.323], [0.9, 5.006, 5.178], [4.952, 9.439, 10.011], [1.692, 8.419, 9.566], [8.242, 7.933, 9.786], [7.586, 5.805, 16.474], [4.967, 3.49, 5.784], [1.839, 7.519, 5.689], [6.345, 6.974, 12.012], [8.409, 1.913, 5.661], [7.998, 6.759, 7.536], [3.024, 1.074, 8.022], [5.597, 5.029, 22.268], [6.709, 3.279, 21.977], [4.406, 10.155, 19.588], [9.43, 10.276, 21.78], [2.149, 2.788, 17.302], [7.039, 1.53, 23.791], [8.123, 3.487, 14.203], [4.23, 1.526, 23.743], [9.429, 3.272, 21.775], [2.933, 10.276, 23.366], [1.934, 8.488, 16.502], [1.461, 10.275, 21.974], [6.71, 10.281, 21.978], [6.679, 1.548, 17.488], [0.345, 1.526, 22.256], [0.267, 8.696, 20.151], [0.347, 8.526, 22.259], [1.789, 8.527, 23.789], [1.788, 1.529, 23.782], [8.185, 3.276, 23.364], [0.347, 5.025, 22.257], [9.363, 3.258, 19.654], [8.323, 8.833, 19.414], [7.599, 8.345, 16.455], [5.598, 8.53, 22.266], [3.764, 3.33, 14.751], [9.622, 6.97, 19.639], [7.634, 4.034, 19.616], [4.181, 10.279, 21.783], [1.523, 8.98, 18.377], [8.73, 4.158, 15.957], [8.184, 10.278, 23.366], [7.041, 5.027, 23.793], [6.745, 8.269, 18.333], [9.483, 1.527, 23.736], [4.231, 5.028, 23.742], [1.459, 6.776, 21.975], [5.595, 1.529, 22.266], [8.324, 1.165, 16.336], [-0.107, 5.051, 20.06], [2.933, 6.775, 23.367], [2.931, 3.276, 23.366], [3.696, 2.006, 16.146], [9.428, 6.775, 21.776], [4.231, 8.526, 23.739], [-0.219, 0.554, 14.519], [1.788, 5.026, 23.788], [1.626, 9.113, 13.748], [0.137, 1.622, 20.154], [8.187, 6.777, 23.367], [7.041, 8.533, 23.793], [0.031, -0.179, 17.981], [6.596, 5.023, 18.321], [2.818, 5.321, 18.905], [4.18, 6.777, 21.782], [9.483, 5.024, 23.732], [4.18, 3.276, 21.784], [1.46, 3.278, 21.971], [9.483, 8.522, 23.735], [7.149, 3.484, 17.048], [2.862, 0.222, 18.49], [5.532, 8.423, 20.108], [4.847, 2.68, 17.733], [0.986, 7.695, 15.06], [7.828, 6.52, 18.894], [6.709, 6.78, 21.983], [9.423, -0.017, 19.654], [4.091, 6.647, 19.634], [9.895, 3.526, 17.689], [7.76, 6.781, 14.198], [5.878, 10.139, 18.106], [5.274, 5.007, 20.044], [8.186, 1.427, 19.051], [4.571, 9.321, 12.195], [5.94, 2.461, 13.544], [0.086, 3.351, 15.271], [9.917, 2.638, 13.397], [0.306, 1.614, 16.676], [0.397, 7.121, 18.143], [2.022, 6.008, 14.923], [9.846, 6.044, 15.75], [2.184, 0.846, 15.224], [8.222, 10.039, 14.963], [5.334, 6.761, 18.032], [1.307, 5.044, 17.145], [3.45, 3.044, 19.516], [1.377, 0.964, 12.58], [9.28, 5.811, 11.134], [2.852, 4.818, 13.382], [3.038, 8.375, 19.535], [5.134, 1.428, 20.15], [5.579, 1.245, 15.69]]}, "notes_on_the_results": {"known_limit": "Where our DFT code holds a lanthanide's 4f shell in the core, it uses pslibrary's PAW files with an added f projector. That projector was set by agreement with VASP, so a repeat in VASP isn't wholly independent. "}, "run_times": ["melt and quench of 2 cells with the learned potential PET-MAD, 64 runs (164 atoms): 2,774 to 5,912 s each on 4 vCPUs (AMD EPYC, Intel Xeon).", "r²SCAN relaxation in our DFT code, 128 runs (164 atoms): 111 to 2,070 s each on 16 vCPUs (AMD EPYC, Intel Xeon).", "HSE06 single point in our DFT code, 4 runs (164 atoms): 469 to 1,177 s each on 16 vCPUs (AMD EPYC, Intel Xeon)."]}